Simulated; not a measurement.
{"title": "Selective deposition: MoCl₅ [molybdenum pentachloride] on a layer of the inhibitor SiMe(NMe₂)₃ [tris(dimethylamino)(methyl)silane] on amorphous Al₂O₃ with 7.2 OH per nm²", "layer": {"each_molecule_binds_by": "SiMe(NMe₂)₃ + H* → SiC₅H₁₅N₂* + C₂H₇N", "molecules_in_the_full_cell": 2, "molecules_per_nm2": 1.8, "note": "The layer is taken as given here, whether or not it would form and last at a process's temperature."}, "notation": "A star marks what is bound to the surface, and an inhibitor's group is written as its formula in square brackets.", "series": [{"series": "Selective deposition: MoCl₅ [molybdenum pentachloride] on a layer of SiMe(NMe₂)₃ [tris(dimethylamino)(methyl)silane] on each surface", "what_changes": "the surface"}, {"series": "Selective deposition: each precursor on a layer of SiMe(NMe₂)₃ [tris(dimethylamino)(methyl)silane] on amorphous Al₂O₃ with 7.2 OH per nm²", "what_changes": "the precursor"}, {"series": "Selective deposition: MoCl₅ [molybdenum pentachloride] on a layer of each inhibitor on amorphous Al₂O₃ with 7.2 OH per nm²", "what_changes": "the inhibitor"}], "method": {"slab": "The slab was cut from a glass that the learned potential PET-MAD-S 1.6 quenched from the melt, and that r²SCAN+rVV10 relaxed to zero stress. Its lower part is held, and carries three split water molecules. That potential placed the water, and annealed the slab, and r²SCAN+rVV10 then chose among several forms. Learned potentials proposed the layer's packing. For this record DFT relaxed all but the 52 held atoms of the slab's 155 (Al₃₆Si₂C₁₀H₄₂N₄O₆₁), in a periodic cell of 10.36 by 10.70 Å at 90° (1.11 nm²) that is 30 Å high. Those atoms and that height are the full layer's.", "dft": "Plane-wave PAW DFT, with a cutoff of 540 eV (around which the plane waves fade out), the Γ point alone, Gaussian smearing of 0.01 eV and a dipole correction. Each gas is one molecule in a box, at the same cutoff. Structures were converged on r²SCAN+rVV10's own forces, to 0.05 eV/Å, or at worst 0.1, unless a doubt says otherwise, by our optimiser, in which a learned potential only chooses the next point. Each energy is then a single point with a search for lower electronic states, magnetic ones included. The values in HSE06-D3(BJ), optB88-vdW and rev-vdW-DF2 are such single points on r²SCAN+rVV10's structures, and not those methods' own minima or saddles.", "search": "The structures were proposed by the potential PET-MAD (PET-MAD-S 1.6, learned from r²SCAN without spin), with D3(BJ) added. For binding, the whole precursor was dropped on the layer from up to 32 starts, and the lowest were briefly annealed with the layer. A reaction's own start counts as bound too, unless the potential's way in to it has a hump that would hinder it. A lower start behind such a hump is noted, or listed as a reaction if it binds by over 1.8 eV. Each search's energies count from the lowest, in DFT, of a few forms of the layer alone, among them any lower one that it had itself made. These reactions were searched, unless a note says otherwise: up to three sorts with the face itself, at the roomiest places that the layer leaves, and the likeliest of a few sorts of attack on the inhibitor. For each, the precursor was lowered into the layer from up to 32 starts, held with its bonds half made, and annealed. The lowest structures were climbed to saddles, or scanned along those bonds. Where the top was low, the precursor was also drawn back out by stages, to look for a higher point on its way in. DFT then converged the best path's top and its products, but didn't follow the path between them. A saddle has a negative curvature in DFT along the reacting bonds, and may have soft unstable motions besides. Where none was reached, the top is a structure that springs held, without the springs' energy, which can lie above or below the true saddle. Where the way in has a top too, the values are for the one whose free energy at 500 K is estimated to be higher, and each rate takes whichever is higher by its own method and temperature. A second learned potential also annealed some of the best structures, and its structure is used where DFT found that clearly lower. A lower pose or path, or another reaction altogether, may exist.", "states": "All of these are r²SCAN+rVV10's, unless a key names another method. An atom's number is its place in the cell, and a bonded neighbour is any atom within about 1.3 times the sum of the covalent radii, which at a saddle can be a mere contact. Energies count from the surface before the step, with any arriving gas far away. Atoms' moments are Hirshfeld's. A slab's gap and edges are those of the whole thin slab at its k-points, surface states and underside included, so they aren't the material's own. The dipole is the whole cell's, and is positive where its positive end is on top. The room above a site is the mean distance to the inhibitors' nearest heavy atom from points 1.5, 3 and 4.5 Å above it, each counted up to 6 Å. Positions are those of the precursor and the atoms that hold it, with the vacuum along +z.", "rates": "Rates are by transition-state theory, from each named method's energies on r²SCAN+rVV10's structures, with a value for each temperature. The spread is the range of the methods' logarithms. rev-vdW-DF2 and optB88-vdW are close kin, so their agreement shows little. Gases are ideal, with their translation, rigid rotation, symmetry number and spin. Calculated vibrations are r²SCAN+rVV10's harmonic ones, of the whole molecule and of the surface's light atoms that it engages. A small imaginary one counts as real, and any under 50 cm⁻¹ is raised to that. Vibrations from the clean face are r²SCAN+rVV10's harmonic ones for the same sort of state without the inhibitor, so they leave out any entropy that crowding takes. Estimated vibrations come from a rule of ours, which turns a gas's rigid motions into soft vibrations and is fitted to calculated ones, so their prefactors are only typical ones. On 919 calculated states, most of them outside that fit, it misses the free energy's thermal part by 12% on average (about 13-fold in a rate at 280 °C), and by far more with bulky ligands, so it's shifted to match a like calculated state where there is one. Every site is taken to cover 0.2 nm², to match the calculated one, to ignore its neighbours and to trap each molecule that strikes it while it's empty. Desorption follows from that by detailed balance. “At once” marks a constant over kT/h, about 10¹³ s⁻¹, where this theory fails and no spread is given. A reaction's rate is how fast an unreacted site is converted for good, if that were its only reaction. A product can fall back until its by-product leaves, or until a further step uses it up, which is assumed to take a second. Only the time that a site spends unreacted is counted, so a rate can exceed that step's. The rate includes the wait for a molecule, so it can't exceed the collisions, and methods that all reach that limit may still differ on the barrier. Tunnelling, other conformers and a weakly bound molecule's free gliding are left out, so the spread isn't the whole error. These are single steps on an ideal face, and not rates of growth. An unbonded top on the way in has a loose molecule's estimate, plus 0.14 eV at 500 K, which is the mean excess of six such tops' own vibrations on oxides."}, "known_errors": ["This method's transition states missed our check against measurements: r²SCAN+rVV10 put 18 of 19, mostly of small molecules on silicon and metals, lower against the gas than experiments do, and was off by 0.38 eV on average (76% of their mean size, or 3.7 decades in a rate at 250 °C), and rev-vdW-DF2 by 0.30 eV (59%). A second check judged r²SCAN+rVV10's mean errors by pass marks that we fixed beforehand. Its measurements are mostly of small molecules, and its desorptions mostly of weakly bound ones, near 200 K. The 55 free-energy barriers to desorption from metals were 22% off, mostly too high, which passes, but is no better than guessing one value for all (rev-vdW-DF2 was 30% off, mostly too low, and misses). Without Au and Ag r²SCAN+rVV10's error is 32%, which would miss. The 31 on bare oxides and graphite were 18% off, which passes (rev-vdW-DF2 was 29% off, and misses). The 20 prefactors of desorption were 1.5 decades off, mostly too high, which only just passes, but is no better than guessing one value for all. The 16 free-energy barriers to a first reaction on metals were 26% off, mostly too low, which misses (rev-vdW-DF2 was 26% off, mostly too low, and misses). The 14 free-energy barriers to a layer's decomposition on metals were 51% off, mostly too high, which misses, and is no better than guessing one value for all (rev-vdW-DF2 was 50% off, and misses). The worst was four times too high, in a perfect layer that left its fragments no free site, and 3 more layers gave no value. The 10 chances that a precursor reacts at a collision were 4.2 decades off, too high in 8, which misses, and is no better than guessing one value for all (rev-vdW-DF2 was 4.0 decades off, too high in 8, and misses). About half of those references are our estimates from the dose that saturates a face, whereas the calculation is for its best site. The 12 chances that H₂ or CH₄ reacts at a collision with a metal were 1.6 decades off, too high in 12, which passes (rev-vdW-DF2 was 1.0 decades off, too high in 10, and passes). The 43 full layers' densities were 27% off, which misses. On metals the outcome was right for 42 of 43 molecules that react on heating, and 18 of 27 that leave whole, which misses. Another 5 of its slowest cases hadn't ended. No rate was checked for a precursor of Mo, Ru or Hf, on a native oxide, or for any precursor on a layer.", "The layer is one packing in a small periodic cell, on an ideal slab, and a missing molecule repeats in every cell. A real layer has a range of gaps, and boundaries and dirt, and can spread aside to make room. A co-reactant can also change it, as by hydrolysing a silane's remaining ligands. So these numbers don't say whether a real film grows. No barrier in a layer has been checked against a measurement.", "Forty cases on layers were searched again, from another seed and with twice the effort. In r²SCAN+rVV10, 76 bound states moved by 0.06 eV on average (5% of the binding), and three were lower by 0.2 to 0.9 eV. 126 reactions' tops moved by 0.15 eV (13% of their mean distance from the gas's level): 12 were lower by 0.2 to 1.3 eV, and 14 higher by 0.2 to 1.0. So the fastest rate at 250 °C moved over a hundredfold on 17 of 75 faces. Both searches share their potentials and their rules for sites, and can miss the same path.", "Outside the rates, energies are electronic ones, extrapolated to no smearing, with no zero-point, thermal or entropy terms and no spin–orbit coupling. They hold for this slab and coverage, and the slab's size wasn't varied for this case.", "These are calculated steps on ideal slabs, and no forecast of whether or where a film grows, even where the methods agree. A rule that we built on such steps called 22 of 50 published cases of selective deposition rightly (44%), where always saying “no selectivity” gets 25.", "The Al₂O₃ slab isn't in its lowest form. The values here count from the slab as it was prepared, unless they say otherwise."], "doubts": ["This is one patch of 1.1 nm² of one glass, whose sites differ from each other and from other patches'."], "on_the_full_layer": {"the_layer_alone": {"room_above_the_roomiest_site_Å": 3.6, "gap_eV": {"r²SCAN+rVV10": 2.97, "HSE06-D3(BJ)": 3.85}, "band_edges_from_the_vacuum_eV": {"r²SCAN+rVV10": {"highest_filled": -4.72, "lowest_empty": -1.75}, "HSE06-D3(BJ)": {"highest_filled": -5.36, "lowest_empty": -1.52}}, "dipole_e_Å": -0.01}, "binding": {"doubts": ["Some of these results are doubtful; see the notes after them."], "value": {"quantity": "adsorption energy of the whole precursor, which is negative where it binds", "eV": {"r²SCAN+rVV10": -1.18, "HSE06-D3(BJ)": -1.24, "optB88-vdW": -1.14, "rev-vdW-DF2": -0.87}, "agreement": "The slab's 4 methods with dispersion agree on the sign, and span 0.37 eV, or 31% of r²SCAN+rVV10's value."}, "held_by": "the charge that it has traded with the surface, with hydrogen bonding of its Cl to the face's H", "shortest_distances_Å": {"its Cl to the face's H": 2.47}, "height_of_its_Mo_above_the_undisturbed_layer's_highest_heavy_atom_Å": 1.4, "bader_charge_of_the_bound_molecule_e": -0.78, "notes_on_the_results": {"doubts": ["The bound precursor is partly or wholly an ion, with no bond to the face or the layer. Such ions repel, so this binding holds only for about one to a cell, and doesn't show that they would fill the sites."]}}, "reactions": [{"sort": "scission of its Mo–Cl bond", "equation": "MoCl₅ → MoCl₄* + Cl*"}, {"sort": "exchange of its Cl with the face's O–H", "equation": "O–H* + MoCl₅ → O–MoCl₄* + HCl", "outcome": "DFT converged a saddle, which in the learned potential leads from the whole precursor to the products. On the way in between the inhibitors, the potential found no hump that lay above both its own top of the reaction and a level 1.1 eV under the gas.", "values": [{"quantity": "energy of the saddle, from the layer and the gas apart", "eV": {"r²SCAN+rVV10": -0.21, "HSE06-D3(BJ)": -0.24, "optB88-vdW": -0.01, "rev-vdW-DF2": 0.3}, "agreement": "The slab's 4 methods with dispersion disagree on the sign, and span 0.54 eV, or 257% of r²SCAN+rVV10's value."}, {"quantity": "barrier, from the bound precursor to the saddle", "eV": {"r²SCAN+rVV10": 0.97, "HSE06-D3(BJ)": 1.01, "optB88-vdW": 1.12, "rev-vdW-DF2": 1.17}, "agreement": "The slab's 4 methods with dispersion span 0.20 eV, or 21% of r²SCAN+rVV10's value."}, {"quantity": "that top less the same reaction's on the clean face, each from its own reactants apart, in its own cell and at its own best site, which needn't be the same one", "eV": {"r²SCAN+rVV10": 1.11, "HSE06-D3(BJ)": 1.21, "optB88-vdW": 1.22, "rev-vdW-DF2": 1.31}, "agreement": "The slab's 4 methods with dispersion agree on the sign, and span 0.20 eV, or 18% of r²SCAN+rVV10's value."}, {"quantity": "reaction energy with its last product in the gas, from the layer and the gas apart", "eV": {"r²SCAN+rVV10": -0.41, "HSE06-D3(BJ)": -0.43, "optB88-vdW": -0.38, "rev-vdW-DF2": -0.16}, "agreement": "The slab's 4 methods with dispersion agree on the sign, and span 0.27 eV, or 66% of r²SCAN+rVV10's value."}], "notes": ["HSE06-D3(BJ)'s values are less sure, since the program warned of the products on the surface (gap may close)."], "states": [{"state": "the reaction's top", "energy_eV": -0.21, "lengths_Å": {"H104–Cl157": 1.55, "Mo156–O103": 2.0, "O103–H104": 1.25, "Mo156–Cl157": 3.5}, "height_of_its_Mo_above_the_undisturbed_layer's_highest_heavy_atom_Å": -0.9, "bonded_neighbours_Å": {"H104": "O103 1.25, Cl157 1.55", "Mo156": "O103 2.00, Cl161 2.24, Cl160 2.28, Cl159 2.39, Cl158 2.41", "Cl157": "H104 1.55"}, "bader_charges_e": {"O103": -1.35, "H104": 0.52, "Mo156": 1.99, "Cl157": -0.63}, "moments_muB": {"cell": 1.0, "Mo156": 1.59, "N125": -0.36, "N116": -0.28}, "gap_eV": {"r²SCAN+rVV10": 0.18, "HSE06-D3(BJ)": 0.82}, "dipole_e_Å": -0.19}, {"state": "the surface without what leaves", "energy_eV": -0.41, "lengths_Å": {"Mo156–O103": 1.8}, "height_of_its_Mo_above_the_undisturbed_layer's_highest_heavy_atom_Å": -1.2, "bonded_neighbours_Å": {"O103": "Al84 1.78, Mo156 1.80", "Mo156": "O103 1.80, Cl161 2.24, Cl160 2.31, Cl159 2.37, Cl158 2.39"}, "bader_charges_e": {"O103": -1.21, "Mo156": 2.14}, "moments_muB": {"cell": 1.0, "Mo156": 1.11, "N125": -0.15, "N116": -0.11}, "gap_eV": {"r²SCAN+rVV10": 0.11, "HSE06-D3(BJ)": 0.28}, "dipole_e_Å": -0.43}], "positions_Å": {"the reaction's top": "Al84 7.93 10.70 15.83; O103 7.96 9.60 17.26; H104 7.13 8.66 17.22; Mo156 8.42 9.51 19.20; Cl157 6.06 7.58 17.50; Cl158 9.25 7.28 18.83; Cl159 7.70 11.77 19.48; Cl160 10.15 9.69 20.68; Cl161 6.79 8.85 20.59"}, "notes_on_the_results": {"doubts": ["In DFT its products didn't keep the equation's bonds while they lay together on the surface, so only their energy apart is given."]}}, {"sort": "an attack across the Si–O bond that anchors the inhibitor", "equation": "O–[C₅H₁₅N₂Si]* + MoCl₅ → O–MoCl₄* + [C₅H₁₅N₂Si]Cl", "outcome": "DFT converged a saddle. On the way in between the inhibitors, the potential found no hump that lay above both its own top of the reaction and a level 1.1 eV under the gas.", "doubts": ["Some of these results are doubtful; see the notes after them."], "values": [{"quantity": "energy of the saddle, from the layer and the gas apart", "eV": {"r²SCAN+rVV10": 0.11, "HSE06-D3(BJ)": 0.13, "optB88-vdW": 0.18, "rev-vdW-DF2": 0.46}, "agreement": "The slab's 4 methods with dispersion agree on the sign, and span 0.35 eV, or 318% of r²SCAN+rVV10's value."}, {"quantity": "barrier, from the bound precursor to the saddle", "eV": {"r²SCAN+rVV10": 1.29, "HSE06-D3(BJ)": 1.37, "optB88-vdW": 1.32, "rev-vdW-DF2": 1.33}, "agreement": "The slab's 4 methods with dispersion span 0.08 eV, or 6% of r²SCAN+rVV10's value."}, {"quantity": "reaction energy with all the products on the surface, from the layer and the gas apart", "eV": {"r²SCAN+rVV10": -0.83, "HSE06-D3(BJ)": -0.97, "optB88-vdW": -0.85, "rev-vdW-DF2": -0.55}, "agreement": "The slab's 4 methods with dispersion agree on the sign, and span 0.42 eV, or 51% of r²SCAN+rVV10's value."}, {"quantity": "reaction energy with its last product in the gas, from the layer and the gas apart", "eV": {"r²SCAN+rVV10": -0.54, "HSE06-D3(BJ)": -0.73, "optB88-vdW": -0.33, "rev-vdW-DF2": -0.45}, "agreement": "The slab's 4 methods with dispersion agree on the sign, and span 0.40 eV, or 74% of r²SCAN+rVV10's value."}], "notes": ["HSE06-D3(BJ)'s values are less sure, since the program warned of the reaction's top (dispersion reference change)."], "states": [{"state": "the reaction's top", "energy_eV": 0.11, "lengths_Å": {"Si133–Cl157": 2.34, "Mo156–O108": 1.9, "Si133–O108": 2.23, "Mo156–Cl157": 2.45}, "height_of_its_Mo_above_the_undisturbed_layer's_highest_heavy_atom_Å": -1.8, "other_changes_among_the_surface's_own_bonds": "O69–H107 formed, and O79–H107 parted", "bonded_neighbours_Å": {"O108": "Mo156 1.90, Al73 2.07, Si133 2.23", "Si133": "N139 1.74, N148 1.76, C134 1.86, O108 2.23, Cl157 2.34", "Mo156": "O108 1.90, Cl159 2.35, Cl158 2.38, Cl160 2.38, Cl161 2.39, Cl157 2.45", "Cl157": "Si133 2.34, Mo156 2.45"}, "bader_charges_e": {"O108": -1.26, "Si133": 2.98, "Mo156": 2.08, "Cl157": -0.67}, "moments_muB": {"cell": 1.0, "Mo156": 1.42, "N125": -0.26, "N116": -0.23}, "gap_eV": {"r²SCAN+rVV10": 0.05, "HSE06-D3(BJ)": 0.39}, "dipole_e_Å": -0.05}, {"state": "the products on the surface", "energy_eV": -0.83, "lengths_Å": {"Si133–Cl157": 2.13, "Mo156–O108": 1.76, "Si133–O108": 3.52, "Mo156–Cl157": 2.57}, "height_of_its_Mo_above_the_undisturbed_layer's_highest_heavy_atom_Å": -1.9, "other_changes_among_the_surface's_own_bonds": "O69–H107 formed, and O79–H107 parted", "bonded_neighbours_Å": {"O108": "Mo156 1.76, Al73 1.97", "Si133": "N139 1.70, N148 1.73, C134 1.83, Cl157 2.13", "Mo156": "O108 1.76, Cl159 2.28, Cl160 2.33, Cl158 2.37, Cl161 2.44, Cl157 2.57", "Cl157": "Si133 2.13, Mo156 2.57"}, "bader_charges_e": {"O108": -1.06, "Si133": 3.08, "Mo156": 2.24, "Cl157": -0.73}, "moments_muB": {"cell": 1.0, "Mo156": 0.81}, "gap_eV": {"r²SCAN+rVV10": 0.32, "HSE06-D3(BJ)": 1.23}, "dipole_e_Å": -0.34}, {"state": "the surface without what leaves", "energy_eV": -0.54, "lengths_Å": {"Mo156–O108": 1.74}, "height_of_its_Mo_above_the_undisturbed_layer's_highest_heavy_atom_Å": -2.0, "other_changes_among_the_surface's_own_bonds": "O69–H107 formed, and O79–H107 parted", "bonded_neighbours_Å": {"O108": "Mo156 1.74, Al73 1.94", "Mo156": "O108 1.74, Cl159 2.27, Cl158 2.27, Cl160 2.34, Cl161 2.40"}, "bader_charges_e": {"O108": -1.07, "Mo156": 2.2}, "moments_muB": {"cell": 1.0, "Mo156": 0.82}, "gap_eV": {"r²SCAN+rVV10": 0.26, "HSE06-D3(BJ)": 1.08}, "dipole_e_Å": -0.71}], "notes_on_the_results": {"doubts": ["Its saddle wasn't followed down to the reactants and the products."]}}], "rates": {"celsius": [250, 400, 550], "gas_pressure_Pa": 10, "log10_collisions_with_a_site_per_second": [4.1, 4.1, 4.0], "the_whole_molecule": {"vibrations": "estimated", "entropy_of_adsorption_J_per_mol_K_at_400_C_and_1_bar": -166, "desorption": {"log10_prefactor_per_second_at_400_C": 16.5, "arrhenius_activation_energy_eV_at_400_C": {"r²SCAN+rVV10": 1.03, "rev-vdW-DF2": 0.73, "optB88-vdW": 0.99, "HSE06-D3(BJ)": 1.1}, "log10_rate_constant_per_second": {"r²SCAN+rVV10": [6.6, 8.8, 10.2], "rev-vdW-DF2": [9.5, 11.1, 12.1], "optB88-vdW": [7.0, 9.1, 10.5], "HSE06-D3(BJ)": [5.9, 8.3, 9.8], "spread": [3.6, 2.8, 2.3]}}, "log10_share_of_sites_taken_if_it_did_not_react": {"r²SCAN+rVV10": [-2.4, -4.7, -6.2], "rev-vdW-DF2": [-5.3, -7.0, -8.0], "optB88-vdW": [-2.8, -5.0, -6.4], "HSE06-D3(BJ)": [-1.8, -4.2, -5.8], "spread": [3.5, 2.8, 2.2]}}, "reactions": [{"equation": "MoCl₅ → MoCl₄* + Cl*"}, {"equation": "O–H* + MoCl₅ → O–MoCl₄* + HCl", "vibrations": "calculated and from the clean face and estimated", "over_its_transition_state_from_the_bound_molecule": {"log10_prefactor_per_second_at_400_C": 11.8, "arrhenius_activation_energy_eV_at_400_C": {"r²SCAN+rVV10": 0.83, "rev-vdW-DF2": 1.03, "optB88-vdW": 0.98, "HSE06-D3(BJ)": 0.87}, "log10_rate_constant_per_second": {"r²SCAN+rVV10": [3.8, 5.6, 6.7], "rev-vdW-DF2": [1.9, 4.1, 5.5], "optB88-vdW": [2.4, 4.5, 5.8], "HSE06-D3(BJ)": [3.5, 5.3, 6.5], "spread": [1.9, 1.5, 1.2]}}, "log10_chance_that_a_colliding_molecule_reacts_before_it_leaves": {"r²SCAN+rVV10": [-2.7, -3.2, -3.5], "rev-vdW-DF2": [-7.6, -7.0, -6.6], "optB88-vdW": [-4.6, -4.7, -4.7], "HSE06-D3(BJ)": [-2.5, -3.0, -3.3], "spread": [5.1, 4.0, 3.3]}, "log10_rate_per_site_per_second_if_it_were_the_only_reaction": {"r²SCAN+rVV10": [1.4, 0.9, 0.6], "rev-vdW-DF2": [-3.5, -2.9, -2.5], "optB88-vdW": [-0.5, -0.6, -0.6], "HSE06-D3(BJ)": [1.7, 1.1, 0.8], "spread": [5.2, 4.0, 3.3]}}, {"equation": "O–[C₅H₁₅N₂Si]* + MoCl₅ → O–MoCl₄* + [C₅H₁₅N₂Si]Cl, where the inhibitor's group is in square brackets", "vibrations": "calculated and estimated", "over_its_transition_state_from_the_bound_molecule": {"log10_prefactor_per_second_at_400_C": 11.5, "log10_rate_constant_per_second": {"r²SCAN+rVV10": [-0.9, 1.9, 3.6], "rev-vdW-DF2": [-1.3, 1.5, 3.4], "optB88-vdW": [-1.2, 1.6, 3.4], "HSE06-D3(BJ)": [-1.7, 1.3, 3.1], "spread": [0.8, 0.6, 0.5]}}, "log10_rate_per_site_per_second_if_it_were_the_only_reaction": {"r²SCAN+rVV10": [-3.3, -2.9, -2.5], "rev-vdW-DF2": [-6.6, -5.5, -4.7], "optB88-vdW": [-4.0, -3.4, -3.0], "HSE06-D3(BJ)": [-3.4, -3.0, -2.6], "spread": [3.3, 2.6, 2.2]}}]}}, "on_the_layer_with_one_molecule_missing": {"the_layer_alone": {"room_above_the_roomiest_site_Å": 5.0, "gap_eV": {"r²SCAN+rVV10": 3.25, "HSE06-D3(BJ)": 4.15}, "band_edges_from_the_vacuum_eV": {"r²SCAN+rVV10": {"highest_filled": -5.0, "lowest_empty": -1.76}, "HSE06-D3(BJ)": {"highest_filled": -5.68, "lowest_empty": -1.53}}, "dipole_e_Å": -0.01}, "binding": {"doubts": ["Some of these results are doubtful; see the notes after them."], "value": {"quantity": "adsorption energy of the whole precursor, which is negative where it binds", "eV": {"r²SCAN+rVV10": -2.2, "HSE06-D3(BJ)": -2.38, "optB88-vdW": -2.02, "rev-vdW-DF2": -1.69}, "agreement": "The slab's 4 methods with dispersion agree on the sign, and span 0.69 eV, or 31% of r²SCAN+rVV10's value."}, "held_by": "bonding of its Mo to the face's O and hydrogen bonding of its Cl to the face's H", "shortest_distances_Å": {"its Cl to the face's H": 2.36, "its Mo to the face's O": 2.07}, "height_of_its_Mo_above_the_undisturbed_layer's_highest_heavy_atom_Å": -1.6, "bader_charge_of_the_bound_molecule_e": -0.94, "changes_among_the_surface's_own_bonds": "O69–H108 formed, and O79–H108 parted", "notes_on_the_results": {"doubts": ["A proton of the surface has already moved in the bound state, from which no path was searched, so a barrier from it is an upper limit, and a rate that waits on it a lower one."]}}, "reactions": [{"sort": "scission of its Mo–Cl bond", "equation": "MoCl₅ → MoCl₄* + Cl*", "outcome": "Its products didn't keep their bonds as DFT relaxed them."}, {"sort": "exchange of its Cl with the face's O–H", "equation": "O–H* + MoCl₅ → O–MoCl₄* + HCl", "outcome": "DFT converged a saddle, which in the learned potential leads from the whole precursor to the products. On the way in between the inhibitors, the potential found no hump that lay above both its own top of the reaction and a level 1.1 eV under the gas.", "doubts": ["Some of these results are doubtful; see the notes after them."], "values": [{"quantity": "energy of the saddle, from the layer and the gas apart", "eV": {"r²SCAN+rVV10": -1.26, "HSE06-D3(BJ)": -1.33, "optB88-vdW": -1.33, "rev-vdW-DF2": -1.08}, "agreement": "The slab's 4 methods with dispersion agree on the sign, and span 0.25 eV, or 20% of r²SCAN+rVV10's value."}, {"quantity": "barrier, from the bound precursor to the saddle", "eV": {"r²SCAN+rVV10": 0.94, "HSE06-D3(BJ)": 1.05, "optB88-vdW": 0.69, "rev-vdW-DF2": 0.62}, "agreement": "The slab's 4 methods with dispersion span 0.43 eV, or 46% of r²SCAN+rVV10's value."}, {"quantity": "that top less the same reaction's on the clean face, each from its own reactants apart, in its own cell and at its own best site, which needn't be the same one", "eV": {"r²SCAN+rVV10": 0.06, "HSE06-D3(BJ)": 0.11, "optB88-vdW": -0.1, "rev-vdW-DF2": -0.06}, "agreement": "The slab's 4 methods with dispersion disagree on the sign, and span 0.21 eV, about a value near zero."}, {"quantity": "reaction energy with all the products on the surface, from the layer and the gas apart", "eV": {"r²SCAN+rVV10": -2.36, "HSE06-D3(BJ)": -2.73, "optB88-vdW": -2.42, "rev-vdW-DF2": -2.1}, "agreement": "The slab's 4 methods with dispersion agree on the sign, and span 0.63 eV, or 27% of r²SCAN+rVV10's value."}, {"quantity": "reaction energy with its last product in the gas, from the layer and the gas apart", "eV": {"r²SCAN+rVV10": -1.9, "HSE06-D3(BJ)": -2.19, "optB88-vdW": -1.96, "rev-vdW-DF2": -1.74}, "agreement": "The slab's 4 methods with dispersion agree on the sign, and span 0.45 eV, or 24% of r²SCAN+rVV10's value."}], "states": [{"state": "the reaction's top", "energy_eV": -1.26, "lengths_Å": {"H107–Cl135": 1.48, "Mo134–O106": 1.89, "O106–H107": 1.29, "Mo134–Cl135": 2.73}, "height_of_its_Mo_above_the_undisturbed_layer's_highest_heavy_atom_Å": -1.2, "bonded_neighbours_Å": {"O106": "Al75 1.85, Mo134 1.89", "H107": "Cl135 1.48", "Mo134": "O106 1.89, Cl139 2.27, Cl138 2.28, Cl137 2.32, Cl136 2.39, Cl135 2.73", "Cl135": "H107 1.48, Mo134 2.73"}, "bader_charges_e": {"O106": -1.22, "H107": 0.5, "Mo134": 2.19, "Cl135": -0.52}, "moments_muB": {"cell": 1.0, "Mo134": 0.91}, "gap_eV": {"r²SCAN+rVV10": 0.1, "HSE06-D3(BJ)": 0.7}, "dipole_e_Å": -0.6}, {"state": "the products on the surface", "energy_eV": -2.36, "lengths_Å": {"H107–Cl135": 1.3, "Mo134–O106": 1.69, "O106–H107": 3.5, "Mo134–Cl135": 4.42}, "height_of_its_Mo_above_the_undisturbed_layer's_highest_heavy_atom_Å": -1.6, "other_changes_among_the_surface's_own_bonds": "O67–Al75 formed, and O74–Al83 and O85–H110 parted", "bonded_neighbours_Å": {"O106": "Mo134 1.69, Al75 2.11", "H107": "Cl135 1.30", "Mo134": "O106 1.69, Cl137 2.31, Cl139 2.34, Cl136 2.34, Cl138 2.36", "Cl135": "H107 1.30"}, "bader_charges_e": {"O106": -0.92, "H107": 0.35, "Mo134": 2.21, "Cl135": -0.38}, "moments_muB": {"cell": 1.0, "Mo134": 0.81}, "gap_eV": {"r²SCAN+rVV10": 1.41, "HSE06-D3(BJ)": 2.38}, "dipole_e_Å": -0.31}, {"state": "the surface without what leaves", "energy_eV": -1.9, "lengths_Å": {"Mo134–O106": 1.72}, "height_of_its_Mo_above_the_undisturbed_layer's_highest_heavy_atom_Å": -1.4, "other_changes_among_the_surface's_own_bonds": "O74–Al83 and O85–H110 parted", "bonded_neighbours_Å": {"O106": "Mo134 1.72, Al75 1.92", "Mo134": "O106 1.72, Cl139 2.30, Cl137 2.31, Cl136 2.35, Cl138 2.35"}, "bader_charges_e": {"O106": -1.02, "Mo134": 2.22}, "moments_muB": {"cell": 1.0, "Mo134": 0.8}, "gap_eV": {"r²SCAN+rVV10": 1.29, "HSE06-D3(BJ)": 2.34}, "dipole_e_Å": -0.21}], "positions_Å": {"the reaction's top": "Al75 9.12 2.51 15.65; O106 9.92 2.75 17.30; H107 10.67 3.81 17.29; Mo134 9.33 3.20 19.03; Cl135 11.10 5.02 18.02; Cl136 7.38 4.25 18.11; Cl137 11.10 2.17 20.10; Cl138 8.00 1.45 19.59; Cl139 9.18 4.71 20.71"}, "notes_on_the_results": {"doubts": ["Bonds that the equation doesn't show have changed in the products on the surface (H110–N126 formed), and its energy includes that.", "Bonds that the equation doesn't show have changed in the surface without what leaves (H110–N126 formed), and its energy includes that."]}}, {"sort": "an attack across the Si–O bond that anchors the inhibitor", "equation": "O–[C₅H₁₅N₂Si]* + MoCl₅ → O–MoCl₄* + [C₅H₁₅N₂Si]Cl"}], "rates": {"celsius": [250, 400, 550], "gas_pressure_Pa": 10, "log10_collisions_with_a_site_per_second": [4.1, 4.1, 4.0], "the_whole_molecule": {"vibrations": "estimated", "entropy_of_adsorption_J_per_mol_K_at_400_C_and_1_bar": -194, "desorption": {"log10_prefactor_per_second_at_400_C": 18.0, "arrhenius_activation_energy_eV_at_400_C": {"r²SCAN+rVV10": 2.19, "rev-vdW-DF2": 1.69, "optB88-vdW": 2.01, "HSE06-D3(BJ)": 2.37}, "log10_rate_constant_per_second": {"r²SCAN+rVV10": [-3.2, 1.6, 4.5], "rev-vdW-DF2": [1.7, 5.4, 7.7], "optB88-vdW": [-1.4, 2.9, 5.7], "HSE06-D3(BJ)": [-4.9, 0.2, 3.5], "spread": [6.6, 5.2, 4.2]}}, "log10_share_of_sites_taken_if_it_did_not_react": {"r²SCAN+rVV10": [0.0, 0.0, -0.6], "rev-vdW-DF2": [0.0, -1.3, -3.6], "optB88-vdW": [0.0, 0.0, -1.6], "HSE06-D3(BJ)": [0.0, 0.0, -0.1], "spread": [0.0, 1.3, 3.5]}}, "reactions": [{"equation": "O–H* + MoCl₅ → O–MoCl₄* + HCl", "vibrations": "calculated and from the clean face and estimated", "over_its_transition_state_from_the_bound_molecule": {"log10_prefactor_per_second_at_400_C": 13.2, "arrhenius_activation_energy_eV_at_400_C": {"r²SCAN+rVV10": 0.95, "rev-vdW-DF2": 0.62, "optB88-vdW": 0.7, "HSE06-D3(BJ)": 1.05}, "log10_rate_constant_per_second": {"r²SCAN+rVV10": [4.1, 6.1, 7.4], "rev-vdW-DF2": [7.2, 8.6, 9.4], "optB88-vdW": [6.5, 8.0, 9.0], "HSE06-D3(BJ)": [3.1, 5.3, 6.8], "spread": [4.1, 3.3, 2.6]}}, "log10_reverse_rate_constant_per_second": {"r²SCAN+rVV10": [2.0, 4.1, 5.5], "rev-vdW-DF2": [2.8, 4.8, 6.1], "optB88-vdW": [2.1, 4.3, 5.6], "HSE06-D3(BJ)": [-0.9, 1.9, 3.7], "spread": [3.7, 2.9, 2.4]}, "desorption_of_its_by_product": {"log10_prefactor_per_second_at_400_C": 14.8, "arrhenius_activation_energy_eV_at_400_C": {"r²SCAN+rVV10": 0.37, "rev-vdW-DF2": 0.26, "optB88-vdW": 0.36, "HSE06-D3(BJ)": 0.45}, "log10_rate_constant_per_second": {"r²SCAN+rVV10": [11.3, 12.1, 12.6], "rev-vdW-DF2": [12.3, 12.9, 13.2], "optB88-vdW": [11.3, 12.1, 12.6], "HSE06-D3(BJ)": [10.5, 11.5, 12.1], "spread": [1.8, 1.4, 1.1]}}, "log10_chance_that_a_colliding_molecule_reacts_before_it_leaves": {"r²SCAN+rVV10": [0.0, 0.0, 0.0], "rev-vdW-DF2": [0.0, 0.0, 0.0], "optB88-vdW": [0.0, 0.0, 0.0], "HSE06-D3(BJ)": [0.0, 0.0, 0.0], "spread": [0.0, 0.0, 0.0]}, "log10_rate_per_site_per_second_if_it_were_the_only_reaction": {"r²SCAN+rVV10": [3.8, 4.1, 4.0], "rev-vdW-DF2": [4.1, 4.1, 4.0], "optB88-vdW": [4.1, 4.1, 4.0], "HSE06-D3(BJ)": [3.1, 4.1, 4.0], "spread": [1.0, 0.0, 0.0]}}, {"equation": "O–[C₅H₁₅N₂Si]* + MoCl₅ → O–MoCl₄* + [C₅H₁₅N₂Si]Cl, where the inhibitor's group is in square brackets", "vibrations": "estimated", "over_its_transition_state_from_the_bound_molecule": {"log10_prefactor_per_second_at_400_C": 13.2, "log10_rate_constant_per_second": {"r²SCAN+rVV10": [-0.7, 2.4, 4.4], "rev-vdW-DF2": [3.4, 5.6, 7.0], "optB88-vdW": [2.7, 5.0, 6.5], "HSE06-D3(BJ)": [-1.1, 2.1, 4.1], "spread": [4.5, 3.5, 2.9]}}, "log10_rate_per_site_per_second_if_it_were_the_only_reaction": {"r²SCAN+rVV10": [-0.7, 2.4, 3.6], "rev-vdW-DF2": [3.3, 3.9, 3.3], "optB88-vdW": [2.6, 4.0, 4.0], "HSE06-D3(BJ)": [-1.1, 2.1, 3.7], "spread": [4.4, 1.9, 0.7]}}]}}, "run_times": ["annealing of the layer with the learned potential PET-MAD and D3(BJ), 2 runs (133 to 155 atoms): 346 to 802 s each on 16 vCPUs (Intel Xeon).", "search for the precursor's poses on the layer with the learned potential PET-MAD and D3(BJ), 2 runs (139 to 161 atoms): 724 to 889 s each on 16 vCPUs (AMD EPYC, Intel Xeon).", "search for the precursor's reaction in the layer with the learned potential PET-MAD and D3(BJ), 6 runs (139 to 161 atoms): 1,983 to 4,600 s each on 16 vCPUs (AMD EPYC, Intel Xeon).", "r²SCAN+rVV10 relaxation of a molecule in the DFT code, with the learned potential PET-MAD choosing the steps, 4 runs (2 to 24 atoms): 15 to 152 s each on 8 vCPUs (AMD EPYC, Intel Xeon).", "r²SCAN+rVV10 single point of a molecule in the DFT code, with a search for lower electronic states, 4 runs (2 to 24 atoms): 16 to 141 s each on 8 vCPUs (AMD EPYC, Intel Xeon).", "r²SCAN+rVV10 relaxation, with the learned potential PET-MAD choosing the steps, 28 runs (115 to 161 atoms): 30 to 1,025 s each on 16 vCPUs (AMD EPYC, Intel Xeon).", "anneals by molecular dynamics, and relaxations with a learned potential, and not DFT, 10 runs (139 to 161 atoms): 137 to 192 s each on one shared H100.", "r²SCAN+rVV10 single point, with a search for lower electronic states, 24 runs (115 to 161 atoms): 46 to 533 s each on 16 vCPUs (AMD EPYC, Intel Xeon).", "r²SCAN+rVV10 held relaxation, with the learned potential PET-MAD choosing the steps, 2 runs (161 atoms): 635 to 959 s each on 16 vCPUs (Intel Xeon).", "r²SCAN+rVV10 search for a saddle in the DFT code, with the learned potential PET-MAD choosing the steps, 9 runs (139 to 161 atoms): 662 to 2,950 s each on 16 vCPUs (Intel Xeon).", "rev-vdW-DF2 single point, with a search for lower electronic states, 5 runs (133 to 155 atoms): 39 to 243 s each on 16 vCPUs (AMD EPYC, Intel Xeon).", "optB88-vdW single point, with a search for lower electronic states, 5 runs (133 to 155 atoms): 44 to 107 s each on 16 vCPUs (AMD EPYC, Intel Xeon).", "HSE06-D3(BJ) single point, with a search for lower electronic states, 5 runs (133 to 155 atoms): 156 to 740 s each on 16 vCPUs (AMD EPYC, Intel Xeon).", "rev-vdW-DF2 single point of a molecule in the DFT code, with a search for lower electronic states, 4 runs (2 to 24 atoms): 15 to 139 s each on 8 vCPUs (AMD EPYC, Intel Xeon).", "optB88-vdW single point of a molecule in the DFT code, with a search for lower electronic states, 4 runs (2 to 24 atoms): 11 to 143 s each on 8 vCPUs (AMD EPYC, Intel Xeon).", "HSE06-D3(BJ) single point of a molecule in the DFT code, with a search for lower electronic states (6 atoms): 16 s on one H200.", "HSE06-D3(BJ) single point of a molecule in the DFT code, with a search for lower electronic states (2 atoms): 14 s on 8 vCPUs (AMD EPYC).", "HSE06-D3(BJ) single point of a molecule in the DFT code, with a search for lower electronic states, 2 runs (24 atoms): 37 to 88 s each on 16 vCPUs (AMD EPYC, Intel Xeon).", "rev-vdW-DF2 single points on 10 structures in the DFT code, with a search for lower electronic states (161 atoms): 906 s on 16 vCPUs (AMD EPYC).", "optB88-vdW single points on 10 structures in the DFT code, with a search for lower electronic states (161 atoms): 1,862 s on 16 vCPUs (Intel Xeon).", "HSE06-D3(BJ) single points on 10 structures in the DFT code, with a search for lower electronic states (161 atoms): 4,424 s on 16 vCPUs (AMD EPYC).", "r²SCAN+rVV10 force constants by finite differences in the DFT code, 6 runs (133 to 161 atoms): 125 to 3,336 s each on 16 vCPUs (AMD EPYC, Intel Xeon).", "r²SCAN+rVV10 force constants by finite differences in the DFT code (6 atoms): 446 s on 8 vCPUs (AMD EPYC).", "rev-vdW-DF2 single points on 9 structures in the DFT code, with a search for lower electronic states (139 atoms): 638 s on 16 vCPUs (AMD EPYC).", "optB88-vdW single points on 9 structures in the DFT code, with a search for lower electronic states (139 atoms): 1,609 s on 16 vCPUs (Intel Xeon).", "HSE06-D3(BJ) single points on 9 structures in the DFT code, with a search for lower electronic states (139 atoms): 2,671 s on 16 vCPUs (AMD EPYC)."]}